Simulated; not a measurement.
{"formula": "NaTlNpF6", "space_group": "P-31c", "property": "magnetic ground state among collinear orders", "method": {"name": "r²SCAN+U (U = 1 eV on Np)", "program": "dft", "known_error": "Our tests don't give its error for the magnetic order of a compound of Np or Pu, and it can choose the wrong order, or give one to a crystal that really has none."}, "notes": ["The moments are spins alone, and a site's is that within a sphere whose radius is about 0.4 of its atom's shortest bond.", "The values with spin–orbit coupling rest on a further run, with no atom moved and the spins started along c. All the others leave it out. A small change in an actinide's spin doesn't show that the coupling matters little.", "The moments on neptunium are the spins alone, without the orbital moment, which opposes the spin and is usually as large or larger. The real moments on neptunium, and their order, may be quite different, or they may vanish.", "This is the lowest state found from seven collinear starts.", "With spin–orbit coupling a gap in r²SCAN+U is usually too narrow, so it needn't be nearer the real one than the gap without."], "caution": "Some of these results are doubtful; see the notes after them.", "values": {"magnetic_order": "ferromagnetic", "kind_of_order_is_decided_in_this_method": false, "net_moment_μB_per_formula_unit": 3.0, "magnetisation_T": 0.19, "site_moments_μB": {"Np": 2.58}, "with_spin_orbit": {"sizes_of_spin_moments_μB": {"Np": 2.45}, "net_spin_moment_μB_per_formula_unit": 2.87}, "without_it_on_the_same_k_points": {"sizes_of_spin_moments_μB": {"Np": 2.58}, "net_spin_moment_μB_per_formula_unit": 3.0}}, "structure": {"cell": {"a": 6.061, "c": 11.339}, "sites": [["Na", "2c", "1/3", "2/3", 0.25], ["Tl", "2b", 0, 0, 0], ["Np", "2d", "2/3", "1/3", 0.25], ["F", "12i", 0.0167, 0.3801, 0.647]], "relaxed_in": "r²SCAN+U (U = 1 eV on Np)", "starting_structure": "a calculated one from the Alexandria database"}, "ground_state": {"method": "r²SCAN+U", "program": "dft", "energy_above_hull_meV_per_atom": 66}, "notes_on_the_results": {"notes": ["The lowest orders that were compared lie within 1 meV per magnetic atom of each other, so in this method the crystal would order only below about 10 K, if at all, unless other pairs of spins couple more strongly.", "The magnetic order is undecided, since the lowest states are too close to rank with confidence. One of them has opposed spins and no net moment, and the values are for another.", "The electrons with a U may settle in several states, and this is the lowest that a search found in this cell. A run that starts from free atoms' orbitals, with high parallel spins, ends instead in a metal. That lies 108 meV per atom above the lowest state that a search of the orbitals finds, with both on a starting guess that a learned potential had relaxed and DFT hadn't."]}}